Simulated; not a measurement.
{"formula": "Sr2WMoO6", "space_group": "P2_1/c", "property": "lattice thermal conductivity", "of": {"temperature_K": 600}, "method": {"name": "the phonons' Boltzmann equation with three-phonon, four-phonon and isotope scattering but none by spins, and wave-like tunnelling between branches, on forces from r²SCAN+U", "program": "The DFT code, phono3py 4.13 and FourPhonon 1.3, with our own scripts for the force constants", "known_error": "Our test against measurement left out runs that failed such a check."}, "notes": ["W and Mo are ordered here on sites with like surroundings, over which a real sample may mix them at random. The conductivity is the ordered model's. Scattering by disorder is left out, so the disordered alloy's may be several times lower, above all where it mixes unlike masses.", "The forces are those of the antiferromagnetic state that was calculated, at 0 K. Heat that the spins carry is left out, and so is their scattering of phonons. That scattering would lower the lattice's part, above all where the spins are disordered. In our test at 300 K, MnF₂, MnO and MnTe, and NiO and Fe₂O₃ with a U, came out at 0.7 to 1.4 times their measured conductivities, but Cr₂O₃ at 3.4 times.", "Wavevectors q are in the reciprocal axes of the conventional cell.", "The values leave out spin–orbit coupling.", "The remaining notes are on the crystal's structure and ground state.", "The gap in r²SCAN+U may be too narrow, but a U on Mo or W can also open a gap in a crystal that is really a metal.", "The magnetic orders were compared without spin–orbit coupling, which is strong on W, and can change which is lowest.", "r²SCAN+U can choose the wrong magnetic order, or give one to a crystal that really has none."], "caution": "Some of these results are doubtful; see the notes after them.", "values": {"conductivity_W_per_m_K": null}, "structure": {"cell": {"a": 5.724, "b": 5.74, "c": 9.771, "beta": 126}, "sites": [["Sr", "4e", 0.2574, 0.0242, 0.7499], ["W", "2a", 0, 0, 0], ["Mo", "2d", 0.5, 0, 0.5], ["O", "4e", 0.1783, 0.0083, 0.2381], ["O", "4e", 0.2489, 0.7277, 0.0332], ["O", "4e", 0.3041, 0.216, 0.0318]], "relaxed_in": "r²SCAN+U (U = 3 eV on W and 2.7 eV on Mo)", "starting_structure": "a calculated one from the Alexandria database"}, "ground_state": {"method": "r²SCAN+U", "program": "dft", "energy_above_hull_meV_per_atom": 0, "magnetic_order": "antiferromagnetic"}, "notes_on_the_results": {"notes": ["Those differ slightly, which adds to the error of any difference between the runs, and can by itself fail a check.", "The conductivity isn't settled, since the fitted force constants miss the cubic forces by 26.2%, where the limit is 25%. That is a failure of the fit, which in a magnet or a metal can come of the electrons changing their state as the atoms move.", "The solution itself came to 2.56 W/(m K), as a mean over directions. That and the figures below may be far off, and count as no values. The force constants were fitted to the forces in 70 randomly displaced supercells, with Born charges found by perturbation theory with PBEsol+U, on the crystal as relaxed in that, with a U of 4.38 eV on Mo and 6.2 eV on W.", "By direction, the solution came to 2.55 W/(m K) along a, 2.36 along b and 2.79 along c.", "The heat capacity is 3.00 MJ/(m³ K). In displacements as large as classical thermal motion's, the cubic forces are 23% of the harmonic ones. The strongest bonds set that figure, which says little of a loosely held atom. Over all the modes, most of which carry little heat, the phonons' widths are on average 5.0% of their frequencies. Four-phonon collisions make 9% of the scattering of those that carry the heat.", "Half of the heat is carried by phonons below 63 cm⁻¹, and nine tenths below 230, in a spectrum that reaches 810 and whose widest gap runs from 437 to 547. Half is carried by free paths of over 13 nm, in modes that hold 0.62% of the heat capacity. Half is carried by phonons that are faster than 2.9 km/s, and half by those that live longer than 4.3 ps. These medians follow whichever modes still carry the heat, so more scattering can raise them.", "By frequency, in steps of 50 cm⁻¹ from zero, the shares of the heat are 34, 39, 9, 7, 3, 2, 1 and 1%, with 5% above 400. By branch, counted from the lowest at each wavevector, the first 6 carry 23, 22, 23, 2, 4 and 1%, and the other 54 together 26%.", "These are the 8 modes with the largest shares of the heat on this mesh of 405 wavevectors, each with its number of equivalent wavevectors, its frequency, speed and lifetime, and their joint share: branch 3 at q = (1/9, 0, −1/45), ×2, 44 cm⁻¹, 5.8 km/s, 15 ps, 3.8%; branch 3 at q = (0, 1/9, 0), ×2, 37 cm⁻¹, 5.7 km/s, 16 ps, 3.5%; branch 3 at q = (1/9, 0, −2/9), ×2, 51 cm⁻¹, 6.0 km/s, 12 ps, 3.5%; branch 3 at q = (0, 1/9, 1/5), ×4, 65 cm⁻¹, 5.8 km/s, 6.6 ps, 2.8%; branch 3 at q = (0, 0, 1/5), ×2, 57 cm⁻¹, 6.4 km/s, 8.0 ps, 2.6%; branch 3 at q = (1/9, 1/9, −1/45), ×4, 60 cm⁻¹, 5.7 km/s, 4.9 ps, 2.0%; branch 3 at q = (1/9, 1/9, −2/9), ×4, 64 cm⁻¹, 5.9 km/s, 4.3 ps, 1.9%; branch 2 at q = (1/9, 0, −2/9), ×2, 31 cm⁻¹, 3.8 km/s, 16 ps, 1.8%. The modes nearest Γ also stand for the longer waves that the mesh misses, so their shares, and those of the lowest frequencies, depend on the mesh.", "It would be 8% higher without four-phonon scattering, the same with one isotope of each element, and the same by relaxation times, which treat every collision as resisting the flow. Tunnelling between modes gives 24% of it, or 0.61 W/(m K), which is left out of the shares of the heat above. Our own correction for the longest sound waves, which phono3py's mesh samples poorly, gives 12% of the conductivity. In grains of 100 nm, whose walls scatter every phonon, it is 2.17 W/(m K), or 85% as much. That includes 0.61 W/(m K) of tunnelling, which was calculated again with the walls' scattering added to the modes' widths. Of the heat in those grains, tunnelling aside, half is carried below 69 cm⁻¹ and nine tenths below 262, and the lowest three branches carry 61%. With tunnelling, the conductivity within such a grain is 2.16 W/(m K) along a, 2.02 along b and 2.33 along c. Tunnelling isn't calculated again for the mean values without four-phonon scattering and with one isotope of each element, but is held at 0.61 W/(m K).", "By the fitted force constants, the lowest optical mode at Γ is 84 cm⁻¹, with 70% of its kinetic energy on Sr and 19% on W; and the lowest mode of the waves that double the cell, at q = (0, 0, 1/2), is 58 cm⁻¹, moving the atoms mostly along b, with 42% of its kinetic energy on Sr, 29% on W, 17% on O and 13% on Mo. A mode can be low because its atoms are heavy, so these shares needn't show which atom is held most loosely.", "At 600 K its phonons are strongly damped. Heat then also shifts their frequencies, which is left out, and can change the value by a third or more.", "A separate calculation of its harmonic spectrum, by frozen waves, found no imaginary mode at its own wavevectors.", "The remaining notes are on the crystal's structure and ground state.", "The lowest calculated mixture of competing phases rests on the fitted energy of Mo, with which that metal's compounds are usually off by 0.1 eV for each of its atoms, and seldom by over 0.3. Alloys and other metal-rich compounds of Mo are left out in r²SCAN+U, and one of them might lower the mixture."]}, "run_times": {"this_property": ["Drawing of randomly displaced supercells: 3 s on 4 vCPUs (AMD EPYC).", "r²SCAN+U single point, 72 runs (spin-polarised): from 19 s (60 atoms, 2×2×2 k-mesh) to 5.9 min (100 atoms, 6 k-points) on 16 vCPUs, summing to 1.9 h.", "r²SCAN+U single point, 2 runs (100 atoms, 6 k-points, spin-polarised): 4.8 to 4.9 min each on 16 vCPUs (AMD EPYC).", "PBEsol+U single point, 4 runs (20 atoms, spin-polarised): from 17 s (24 k-points, light settings) to 41 s (36 k-points) on 4 vCPUs (Intel Xeon), summing to 1.9 min.", "PBEsol+U single point (20 atoms, 150 k-points, spin-polarised): 16 s on 16 vCPUs (AMD EPYC).", "PBEsol+U search for the lowest filling of the orbitals, 2 runs (20 atoms, 12 k-points, spin-polarised, light settings): 18 to 83 s each on 4 vCPUs (Intel Xeon).", "PBEsol+U relaxation (20 atoms, 36 k-points, spin-polarised, 7 steps): 15 s on 16 vCPUs (AMD EPYC).", "PBEsol+U single point with band energies, 2 runs (20 atoms, 150 k-points, spin-polarised): 25 s (bands at 147 k-points) and 43 s (bands at 89 k-points) on 16 vCPUs.", "PBEsol+U DFPT permittivity and Born charges with their ground state (20 atoms, 75 k-points, further k-points of its own for the field's response, spin-polarised): 2.4 min on 16 vCPUs (AMD EPYC).", "phono3py and FourPhonon, phonon Boltzmann transport with three-phonon scattering and randomly sampled four-phonon processes, after a fit of force constants to given forces (20 atoms, 405 three-phonon q-points): 7.0 min on 16 vCPUs (AMD EPYC).", "Together these used 36 vCPU-hours."]}}